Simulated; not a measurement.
{"subject": "A step of wet etching: the Ge–Ge bond of GeH(GeH₃)₂–GeH₃, attacked in water by HF with H₃O⁺, with 3 further water molecules", "context": "The cluster is a free molecule that stands for one site of germanium, with no lattice to hold it. The etchant is met in acidified HF. Clusters and etchants are crossed systematically, so this needn't be a workable etch, and one step's rate isn't a film's etch rate.", "cluster_smiles": "[GeH3][GeH:1]([GeH3])[GeH3:2]", "etchant_smiles": "[FH:3].[OH3+]", "numbered_atoms": "1 is the centre, 2 leaves it, and 3 or an atom like it attacks. Protons on N, O, S and halogens are free to move, so the names are of the starting forms.", "total_charge": 1, "method": {"search": "A learned potential (OrbMol-v2), with a correction for the solvent that we fitted to DFT, searched at random for the complexes, intermediates and saddles, with protons passing directly or by way of the other molecules. It kept only paths on which the named etchant breaks the named bond, though a water may bind the centre too, and which leave the cluster's other bonds whole. So an attack by another of the molecules, on another bond or on a capping group may be faster. Most of that search ran on a quicker network that we taught to copy the potential, which then refined the lowest. All structures are closed shells, so no path by way of radicals, or of the solid's own electrons and holes, was searched.", "structures_and_vibrations": "B3LYP-D4 in PySCF, in a C-PCM continuum of water with SMD's radii (but at least 2 Å for metals), then converged the lowest candidates, followed each saddle downhill to both its ends by relaxations in short steps, and gave the vibrations, by differences of its forces. Its basis is def2-SVP on H to F, and def2-TZVP on heavier atoms without the main groups' f functions, with diffuse functions on N, chalcogens and halogens. Every structure, vibration and energy here is from DFT or beyond. ", "energies": "Final energies are single points by PySCF, in the def2-TZVPD basis with density fitting, in SMD's continuum of water at 25 °C, with SMD18's radii for Br and I and at least 2 Å for each metal. Elements past Kr have def2's scalar-relativistic core potentials, and there is no other relativity, no spin–orbit coupling and no counterpoise correction. The second continuum is C-PCM, with 1.2 times the van der Waals radii (1.32 Å for H, and at least 2.4 Å for metals) and no surface tensions. The values in a vacuum are on the same structures. There most ions with two or more negative charges don't bind their last electrons, which only the basis holds in. CCSD(T) is a composite estimate of its basis limit in a vacuum, with ωB97M-V's solvation energy added: Hartree–Fock in quadruple zeta, MP2's correlation extrapolated from triple and quadruple zeta (both by PySCF), and Psi4's DLPNO-CCSD(T) less its local MP2 in triple zeta, with its normal cut-offs, but for a tight one on pairs and looser ones on triples. The bases are jun-cc-pV(n+d)Z for H, B to F and Al to Cl, cc-pwCVnZ for the d block, and aug-cc-pwCVnZ less its highest diffuse shell for the heavier p block, with core potentials from Cu on. The d block's outer cores and the heavier p block's d shells are correlated, and other cores are frozen. On 14 small reactions of ours, the local approximation was 0.014 eV (0.6% of their mean size) from canonical CCSD(T) on average, and at most 0.04 eV (3%), and bound every complex a little too weakly.", "charges_and_bond_orders": "Charges, Wiberg's bond orders (both in intrinsic atomic orbitals) and frontier levels are ωB97M-V's in SMD. Atoms are numbered by their lines in that point's own structure, and angles are in degrees.", "free_energies": "A free energy adds to each method's energy the zero-point and thermal terms of a rigid rotor and harmonic oscillator, with Grimme's free-rotor entropy for soft modes, at 1 mol/L. Each state is the lowest arrangement that was found for it, with no symmetry number or entropy of conformers, so values are for one bond. Changes of conformer and of hydrogen bonds, the moves of protons away from an intermediate's centre or within the reactants' and products' complexes, and a metal's uptake of water are all taken to be fast.", "barriers_and_rates": "The barrier is the largest rise in free energy along the path, from the separate reactants, their complex, or any intermediate that is reached before that rise's top. B3LYP-D4, with estimated thermal terms, judges which minima off the path are so reached. But where such a minimum seemed deep enough to raise the barrier, and its way in lay within about 30 kJ/mol of that top, ωB97M-V at 25 °C settles it for all methods. Every method's barrier is along the path that is lowest by ωB97M-V, which needn't be its own lowest. Rates are Eyring's, with no tunnelling or recrossing. The continuum is that of pure water at 25 °C at every temperature, which is a rough stand-in for a hot or concentrated bath, and its own entropy is counted in the energy. Bringing molecules together costs a gas's entropy here, so a barrier from the separate reactants probably grows too fast with temperature, by roughly 15 kJ/mol in 100 K, and these rates give no reliable activation energy."}, "known_errors": "These calculations missed their check against measurements, in every method. On 31 measured rates of molecules in water, ωB97M-V's barriers are 13 kJ/mol (17%) off on average, which is over a hundredfold in rate. It orders 49 of 53 clearly different pairs of molecules' rates rightly, but its differences are about as far off as the measured ones are large. Against 19 etch rates of Si, Ge and their compounds, each taken as one site's barrier, it's 27 kJ/mol (30%) off, and orders only 16 of 21 clear pairs rightly, so it doesn't predict selectivities. Its 22 activation energies are 30 kJ/mol (51%) too low on average. No molecule tested an oxidation, fluoride's attack on Si, or any bond of Si or Ge but Si–O, and nothing tested HfO₂, ZrO₂, a low-k film or any III–V compound but AlN. For bonds of Ge, ωB97M-V rightly makes SiGe slower than Si in TMAH, but with a barrier 40 kJ/mol (46%) too high. That of Ge in H₂O₂ is 57 (83%) too high, which wrongly makes it slower than Si there, though it really etches far faster. In our own tests, three new searches in place of the one, with an earlier and less thorough way of following them up, moved 102 barriers by 4 kJ/mol (6%) on average, 13 of them by over 10, and by at most 26. Converging and vibrating the structures again in a triple-zeta basis on every atom moved 21 smaller cases' barriers by 1.2 kJ/mol (1.4%) on average, and by at most 4. The forces leave out the grid's response. Adding it, on a finer grid, moved 34 structures' free energies by 0.3 kJ/mol on average (0.4% of a typical barrier), and by at most 3.", "separate_reactants": {"about": "The zero of every level is the cluster alone at 1 mol/L, and the etchant together with its waters at 1 mol/L, each in the continuum. That leaves out the coming together of HF and H₃O⁺ from a dilute bath, whose free energy is +21 kJ/mol by ωB97M-V at 1 mol/L, from three waters round each.", "cluster": {"centre": "Ge2", "centre's_charge": 0.02, "centre's_neighbours": [{"atoms": "Ge2–Ge4", "group": "GeH₃, which leaves", "length_ang": 2.438, "bond_order": 0.99, "charge": 0.28}, {"atoms": "Ge2–Ge1", "group": "GeH₃", "length_ang": 2.437, "bond_order": 0.99, "charge": 0.28, "angle_from_the_leaving_atom": 110}, {"atoms": "Ge2–Ge3", "group": "GeH₃", "length_ang": 2.438, "bond_order": 0.99, "charge": 0.28, "angle_from_the_leaving_atom": 110}, {"atoms": "Ge2–H8", "group": "H", "length_ang": 1.548, "bond_order": 0.96, "charge": -0.07, "angle_from_the_leaving_atom": 109}], "highest_filled_eV": -9.278, "lowest_empty_eV": 1.232}, "etchant_with_its_waters": {"molecules": "HF + H₃O⁺ + 3 H₂O", "highest_filled_eV": -12.274, "imaginary_modes_counted_as_real_per_cm": ["30i"]}}, "mechanism": "dissociative: the bond breaks before the new group binds", "lowest_path_found": [{"point": "the reactants' complex", "molecules": "Ge₄H₁₀ + HF + H₃O⁺ + 3 H₂O", "free_energy_at_25_C_kJ_per_mol": {"ωB97M-V": 29.2, "PBE0-D3(BJ)": 25.6, "r²SCAN-D4": 29.3, "LC-ωPBE-D3(BJ)": 26.2, "ωB97M-V in C-PCM": 54.0}, "energy_without_thermal_terms_by_ωB97M-V_kJ_per_mol": -27.2, "centre": "Ge2", "centre's_charge": 0.02, "centre's_neighbours": [{"atoms": "Ge2–Ge4", "group": "GeH₃, which leaves", "length_ang": 2.439, "bond_order": 0.99, "charge": 0.28}, {"atoms": "Ge2–Ge1", "group": "GeH₃", "length_ang": 2.44, "bond_order": 0.99, "charge": 0.28, "angle_from_the_leaving_atom": 110}, {"atoms": "Ge2–Ge3", "group": "GeH₃", "length_ang": 2.44, "bond_order": 0.99, "charge": 0.28, "angle_from_the_leaving_atom": 110}, {"atoms": "Ge2–H13", "group": "H", "length_ang": 1.548, "bond_order": 0.96, "charge": -0.06, "angle_from_the_leaving_atom": 109}], "imaginary_modes_counted_as_real_per_cm": ["109i"]}, {"point": "saddle 1", "what": "Between the two ends of its descents, Ge2–Ge4 breaks, H24 moves from O7 to F5 and H29 moves from F5 to Ge4.", "unstable_mode_per_cm": "1122i", "that_mode_mostly_changes": ["F5–H29", "Ge4–H29"], "free_energy_at_25_C_kJ_per_mol": {"ωB97M-V": 173.4, "PBE0-D3(BJ)": 170.5, "r²SCAN-D4": 165.1, "LC-ωPBE-D3(BJ)": 175.2, "ωB97M-V in C-PCM": 201.5}, "energy_without_thermal_terms_by_ωB97M-V_kJ_per_mol": 125.1, "centre": "Ge2", "centre's_charge": 0.17, "centre's_neighbours": [{"atoms": "Ge2–Ge4", "group": "GeH₄, which leaves", "length_ang": 2.717, "bond_order": 0.49, "charge": 0.45}, {"atoms": "Ge2–Ge1", "group": "GeH₃", "length_ang": 2.442, "bond_order": 0.97, "charge": 0.33, "angle_from_the_leaving_atom": 114}, {"atoms": "Ge2–Ge3", "group": "GeH₃", "length_ang": 2.44, "bond_order": 0.97, "charge": 0.32, "angle_from_the_leaving_atom": 111}, {"atoms": "Ge2–H13", "group": "H", "length_ang": 1.545, "bond_order": 0.93, "charge": -0.04, "angle_from_the_leaving_atom": 79}], "other_changing_bonds": [{"atoms": "Ge4–H29", "length_ang": 1.853, "bond_order": 0.38}, {"atoms": "F5–H29", "length_ang": 1.374, "bond_order": 0.2}], "other_imaginary_modes_counted_as_real_per_cm": ["49i"]}, {"point": "intermediate 1", "what": "an intermediate with the bond broken and nothing in its place", "molecules": "Ge₃H₇⁺ + GeH₄ + HF + 4 H₂O", "free_energy_at_25_C_kJ_per_mol": {"ωB97M-V": 120.7, "PBE0-D3(BJ)": 132.7, "r²SCAN-D4": 132.0, "LC-ωPBE-D3(BJ)": 131.4, "ωB97M-V in C-PCM": 161.3}, "energy_without_thermal_terms_by_ωB97M-V_kJ_per_mol": 71.7, "centre": "Ge2", "centre's_charge": 0.36, "centre's_neighbours": [{"atoms": "Ge2–Ge4", "group": "GeH₄, which leaves", "length_ang": 3.156, "bond_order": 0.19, "charge": 0.64}, {"atoms": "Ge2–Ge1", "group": "GeH₃", "length_ang": 2.446, "bond_order": 0.97, "charge": 0.34, "angle_from_the_leaving_atom": 109}, {"atoms": "Ge2–Ge3", "group": "GeH₃", "length_ang": 2.445, "bond_order": 0.97, "charge": 0.34, "angle_from_the_leaving_atom": 104}, {"atoms": "Ge2–H13", "group": "H", "length_ang": 1.541, "bond_order": 0.96, "charge": -0.04, "angle_from_the_leaving_atom": 79}]}, {"point": "held point 1", "what": "No lower saddle was found for this part, in which Ge2–F5 forms and H24 moves from F5 to O7. In its place this is the structure relaxed with Ge2–F5 held apart, from which DFT falls to the bonded side when it's let go.", "force_left_on_that_bond_eV_per_ang": 0.06, "free_energy_at_25_C_kJ_per_mol": {"ωB97M-V": 122.3, "PBE0-D3(BJ)": 137.0, "r²SCAN-D4": 137.0, "LC-ωPBE-D3(BJ)": 134.4, "ωB97M-V in C-PCM": 142.8}, "energy_without_thermal_terms_by_ωB97M-V_kJ_per_mol": 81.7, "centre": "Ge2", "centre's_charge": 0.35, "centre's_neighbours": [{"atoms": "Ge2–Ge4", "group": "GeH₄, which leaves", "length_ang": 3.159, "bond_order": 0.19, "charge": 0.65}, {"atoms": "Ge2–Ge1", "group": "GeH₃", "length_ang": 2.446, "bond_order": 0.96, "charge": 0.34, "angle_from_the_leaving_atom": 105}, {"atoms": "Ge2–Ge3", "group": "GeH₃", "length_ang": 2.446, "bond_order": 0.97, "charge": 0.34, "angle_from_the_leaving_atom": 104}, {"atoms": "Ge2–F5", "group": "FH", "length_ang": 3.768, "bond_order": 0, "charge": -0.6, "hydrogen_bonds_accepted": 0, "angle_from_the_leaving_atom": 149}, {"atoms": "Ge2–H13", "group": "H", "length_ang": 1.542, "bond_order": 0.96, "charge": -0.04, "angle_from_the_leaving_atom": 79}]}, {"point": "the products' complex", "molecules": "Ge₃H₇F + GeH₄ + H₃O⁺ + 3 H₂O", "free_energy_at_25_C_kJ_per_mol": {"ωB97M-V": 29.6, "PBE0-D3(BJ)": 48.0, "r²SCAN-D4": 43.0, "LC-ωPBE-D3(BJ)": 37.6, "ωB97M-V in C-PCM": 48.7}, "energy_without_thermal_terms_by_ωB97M-V_kJ_per_mol": -22.9, "centre": "Ge2", "centre's_charge": 0.59, "centre's_neighbours": [{"atoms": "Ge2–Ge4", "group": "GeH₄, which leaves", "length_ang": 3.943, "bond_order": 0, "charge": 0.39}, {"atoms": "Ge2–Ge1", "group": "GeH₃", "length_ang": 2.442, "bond_order": 0.97, "charge": 0.3}, {"atoms": "Ge2–Ge3", "group": "GeH₃", "length_ang": 2.443, "bond_order": 0.97, "charge": 0.29}, {"atoms": "Ge2–F5", "group": "F", "length_ang": 1.863, "bond_order": 0.53, "charge": -0.57, "hydrogen_bonds_accepted": 1}, {"atoms": "Ge2–H13", "group": "H", "length_ang": 1.541, "bond_order": 0.94, "charge": -0.08}]}], "barrier": {"at_25_C_kJ_per_mol": {"ωB97M-V": 173.4, "PBE0-D3(BJ)": 170.5, "r²SCAN-D4": 165.1, "LC-ωPBE-D3(BJ)": 175.2, "ωB97M-V in C-PCM": 201.5}, "range_over_the_methods_kJ_per_mol": 36.4, "that_range_as_percent_of_ωB97M-V's_barrier": 21, "by_ωB97M-V_it_runs": "from the separate reactants to saddle 1", "its_parts_by_ωB97M-V_kJ_per_mol": {"energy_in_a_vacuum": 85.8, "the_continuum": 39.3, "zero_point_energy": -2.6, "thermal_enthalpy": 4.3, "minus_T_times_entropy": 46.6}, "the_same_rise_by_the_structures'_B3LYP-D4_kJ_per_mol": 173.3}, "rates": [{"celsius": 25, "barrier_by_ωB97M-V_kJ_per_mol": 173.4, "log10_of_the_rate_per_second_with_1_mol_per_L_of_etchant_with_its_parts_together": {"ωB97M-V": -17.6, "PBE0-D3(BJ)": -17.1, "r²SCAN-D4": -16.1, "LC-ωPBE-D3(BJ)": -17.9, "ωB97M-V in C-PCM": -22.5}}, {"celsius": 80, "barrier_by_ωB97M-V_kJ_per_mol": 182.7, "log10_of_the_rate_per_second_with_1_mol_per_L_of_etchant_with_its_parts_together": {"ωB97M-V": -14.1, "PBE0-D3(BJ)": -13.7, "r²SCAN-D4": -12.9, "LC-ωPBE-D3(BJ)": -14.4, "ωB97M-V in C-PCM": -18.3}}], "another_path": {"mechanism": "direct: no adduct of the new group was found to lie on the path", "points": ["the reactants' complex", {"point": "saddle 2", "what": "Between the two ends of its descents, Ge2–F5 forms, Ge2–Ge4 breaks, H20 moves from F5 to O9, H25 moves from O7 to Ge4 and H29 moves from O9 to O8.", "unstable_mode_per_cm": "1316i", "that_mode_mostly_changes": ["O7–H25", "Ge4–H25"], "free_energy_at_25_C_kJ_per_mol": {"ωB97M-V": 185.6, "PBE0-D3(BJ)": 186.3, "r²SCAN-D4": 180.9, "LC-ωPBE-D3(BJ)": 190.2, "ωB97M-V in C-PCM": 202.8}, "energy_without_thermal_terms_by_ωB97M-V_kJ_per_mol": 135.9, "centre": "Ge2", "centre's_charge": 0.17, "centre's_neighbours": [{"atoms": "Ge2–Ge4", "group": "GeH₄, which leaves", "length_ang": 2.708, "bond_order": 0.51, "charge": 0.39}, {"atoms": "Ge2–Ge1", "group": "GeH₃", "length_ang": 2.442, "bond_order": 0.97, "charge": 0.32, "angle_from_the_leaving_atom": 108}, {"atoms": "Ge2–Ge3", "group": "GeH₃", "length_ang": 2.442, "bond_order": 0.97, "charge": 0.32, "angle_from_the_leaving_atom": 110}, {"atoms": "Ge2–F5", "group": "FH", "length_ang": 2.868, "bond_order": 0.04, "charge": -0.57, "hydrogen_bonds_accepted": 0, "angle_from_the_leaving_atom": 153}, {"atoms": "Ge2–H13", "group": "H", "length_ang": 1.542, "bond_order": 0.93, "charge": -0.04, "angle_from_the_leaving_atom": 78}], "other_changing_bonds": [{"atoms": "Ge4–H25", "length_ang": 1.872, "bond_order": 0.38}, {"atoms": "F5–H20", "length_ang": 1.013, "bond_order": 0.55}, {"atoms": "O7–H25", "length_ang": 1.421, "bond_order": 0.24}, {"atoms": "O9–H20", "length_ang": 1.411, "bond_order": 0.26}]}, "the products' complex"], "barrier_at_25_C_kJ_per_mol": {"ωB97M-V": 185.6, "PBE0-D3(BJ)": 186.3, "r²SCAN-D4": 180.9, "LC-ωPBE-D3(BJ)": 190.2, "ωB97M-V in C-PCM": 202.8}}, "net_reaction": {"about": "That bond's reaction with the neutral reagent, between separate molecules in the continuum with no explicit water, each at 1 mol/L but for water, which is pure. Against eight measured equilibria, ωB97M-V's net reactions are 28 kJ/mol (109%) too favourable for the four in which HF replaces a borate's OH, and 6 (47%) off on average for the rest. Against the NBS tables (Wagman et al., J. Phys. Chem. Ref. Data 11, Suppl. 2, 1982), ωB97M-V in SMD hydrates a lone HF 14 kJ/mol (43%) too weakly, and a water 4 kJ/mol (16%) too strongly, which by itself makes the side with HF too high.", "smiles": "F + [GeH3][GeH]([GeH3])[GeH3] >> [F][GeH]([GeH3])[GeH3] + [GeH4]", "free_energy_at_25_C_kJ_per_mol": {"ωB97M-V": -18.9, "PBE0-D3(BJ)": -3.6, "r²SCAN-D4": -17.3, "LC-ωPBE-D3(BJ)": -12.0, "CCSD(T)": -6.6, "ωB97M-V in C-PCM": -13.5}, "energy_without_thermal_terms_by_ωB97M-V_kJ_per_mol": -5.9}, "other_saddles_or_held_points": {"about": "These are the structures' own B3LYP-D4 energies, with no thermal terms, above the reactants' complex. None is on the paths above.", "list": [{"between": ["the products' complex", "an intermediate with the bond broken and a new group on the centre"], "is_a_saddle": true, "energy_kJ_per_mol": 158.9, "changing_bonds_ang": ["Ge–H 2.06", "O–H 1.09", "O–H 1.25", "O–H 1.17"]}, {"between": ["the reactants' complex", "a side reaction's product"], "is_a_saddle": true, "energy_kJ_per_mol": 160.3, "changing_bonds_ang": ["Ge–Ge 3.54", "Ge–H 3.04", "Ge–H 1.59"]}]}, "starts_in_the_search": 9170, "doubts": ["Some of these results are doubtful; see the notes after them."], "series": ["Ge–GeH₃, with H or GeH₃ on the centre, in which what changes is the number of GeH₃ groups on the centre", "GeH–GeH₃, with SiH₃ or GeH₃ on the centre, in which what changes is the number of GeH₃ groups on the centre", "MH with three M′H₃ groups, one of which leaves, in which what changes is the elements M and M′", "GeH(GeH₃)₂–GeH₃ with each etchant"], "structures_ang": {"the separate cluster": ["Ge -1.952 -0.707 1.010", "Ge -0.328 0.468 -0.377", "Ge 1.312 1.591 1.034", "Ge 0.790 -1.099 -1.873", "H -2.678 0.264 1.966", "H -1.239 -1.776 1.866", "H -3.017 -1.417 0.147", "H -1.069 1.530 -1.226", "H 0.633 2.601 1.985", "H 2.067 0.556 1.895", "H 2.350 2.356 0.183", "H 1.827 -0.380 -2.762", "H 1.528 -2.177 -1.052", "H -0.224 -1.810 -2.795"], "the reactants' complex": ["Ge -2.124 0.695 2.293", "Ge -2.137 -1.289 0.874", "Ge -1.354 -0.825 -1.389", "Ge -0.747 -3.022 1.881", "F 2.600 1.020 -2.957", "O 1.566 0.323 0.946", "O 0.476 2.349 -2.504", "O 3.198 -0.307 -1.094", "O 0.280 2.474 -0.071", "H -2.427 1.971 1.474", "H -3.188 0.582 3.407", "H -0.747 0.881 2.962", "H -3.593 -1.806 0.781", "H 0.182 -0.723 -1.431", "H -1.939 0.498 -1.932", "H -1.782 -1.961 -2.345", "H -0.752 -4.316 1.038", "H 0.712 -2.523 1.974", "H -1.221 -3.371 3.308", "H 0.367 2.393 -1.401", "H 0.984 -0.424 1.168", "H 2.865 0.402 -2.110", "H 2.039 0.528 1.769", "H 1.308 1.816 -2.717", "H -0.283 1.849 -2.856", "H 2.599 -0.105 -0.321", "H 3.072 -1.250 -1.294", "H 0.697 1.673 0.345", "H -0.652 2.469 0.205"], "saddle 1": ["Ge -2.029 -1.168 1.988", "Ge -1.436 -1.386 -0.371", "Ge 0.844 -1.787 -1.144", "Ge -2.737 0.353 -2.003", "F -0.656 1.432 -0.115", "O 1.226 2.304 -1.857", "O 1.137 1.131 1.615", "O 1.705 -1.254 2.446", "O 3.030 2.002 0.152", "H -1.545 0.177 2.545", "H -3.559 -1.280 2.117", "H -1.355 -2.324 2.751", "H -2.425 -2.333 -1.087", "H 1.719 -0.553 -0.896", "H 1.402 -2.989 -0.358", "H 0.799 -2.118 -2.646", "H -2.356 -0.425 -3.266", "H -2.515 1.860 -2.163", "H -4.133 0.019 -1.472", "H 2.047 -1.849 1.759", "H 2.481 2.175 -0.660", "H 1.346 1.634 -2.547", "H 0.476 1.974 -1.309", "H 0.359 1.175 0.959", "H 0.960 -1.735 2.842", "H 1.311 0.167 1.895", "H 1.960 1.480 1.091", "H 3.376 2.866 0.425", "H -1.431 0.455 -0.692"], "intermediate 1": ["Ge 3.089 1.461 -0.938", "Ge 1.289 2.227 0.530", "Ge -0.734 3.392 -0.197", "Ge 0.186 -0.214 2.199", "F -0.267 0.066 -1.885", "O -0.431 -3.603 0.344", "O -2.864 -2.422 0.046", "O -2.402 0.057 -0.788", "O 1.336 -1.885 -0.844", "H 2.523 1.181 -2.335", "H 3.699 0.195 -0.318", "H 4.122 2.599 -0.982", "H 1.767 2.611 1.944", "H -0.520 4.888 0.086", "H -0.942 3.142 -1.696", "H -1.912 2.845 0.623", "H -0.191 0.806 3.269", "H -0.972 -0.985 1.582", "H 1.477 -0.988 2.444", "H -1.178 0.074 -1.398", "H 0.237 -3.003 -0.076", "H -0.333 -4.452 -0.114", "H 0.592 0.696 0.873", "H -3.380 -2.926 -0.601", "H -1.996 -2.899 0.123", "H -2.591 -0.872 -0.457", "H -2.384 0.625 0.000", "H 0.809 -1.137 -1.199", "H 1.971 -1.478 -0.235"], "held point 1": ["Ge 0.519 -0.805 -1.625", "Ge -1.709 -0.212 -0.810", "Ge -2.493 -0.227 1.507", "Ge -3.693 -2.148 -2.326", "F -0.654 3.310 0.013", "O 3.512 1.891 0.076", "O 1.033 2.132 1.298", "O 0.887 -0.524 1.848", "O 3.479 -0.758 0.984", "H 0.404 -1.015 -3.144", "H 1.455 0.367 -1.306", "H 0.972 -2.093 -0.928", "H -2.464 0.778 -1.719", "H -4.025 -0.099 1.470", "H -2.071 -1.549 2.160", "H -1.863 0.977 2.219", "H -3.166 -1.746 -3.700", "H -4.917 -1.386 -1.830", "H -3.656 -3.641 -2.004", "H 1.834 -0.701 1.622", "H 3.599 0.166 0.669", "H 4.224 2.483 0.366", "H 3.504 1.958 -0.892", "H 0.040 2.790 0.534", "H 0.811 -0.695 2.798", "H 0.865 1.177 1.513", "H 1.906 2.132 0.840", "H 4.159 -0.885 1.662", "H -2.491 -1.676 -1.294"], "the products' complex": ["Ge 3.157 -1.082 -1.896", "Ge 0.861 -0.923 -1.080", "Ge -0.954 -0.841 -2.714", "Ge 0.147 2.951 -1.249", "F 0.580 -2.565 -0.245", "O -2.452 -0.296 1.055", "O -0.859 1.522 2.384", "O -0.972 -2.204 1.821", "O 0.408 -0.732 3.358", "H 4.110 -1.346 -0.716", "H 3.251 -2.233 -2.912", "H 3.526 0.246 -2.580", "H 0.682 0.014 0.130", "H -0.645 0.244 -3.759", "H -2.292 -0.523 -2.022", "H -1.045 -2.216 -3.401", "H 0.624 3.279 0.179", "H 1.182 2.033 -1.926", "H 0.008 4.254 -2.055", "H -0.323 2.105 1.820", "H -1.208 2.229 -1.183", "H -0.381 -2.451 1.058", "H -2.399 -0.169 0.094", "H -1.944 0.454 1.451", "H -1.306 2.115 3.009", "H -1.628 -1.480 1.458", "H -0.380 -1.683 2.498", "H 0.233 -0.846 4.306", "H 0.020 0.145 3.116"], "saddle 2": ["Ge -0.440 -1.761 1.309", "Ge 1.180 -0.818 -0.256", "Ge 1.338 1.527 -0.919", "Ge 1.254 -2.413 -2.444", "F 2.374 0.433 2.032", "O -2.187 1.333 -0.667", "O -1.328 -0.781 -2.094", "O -1.766 1.551 2.099", "O 0.717 1.892 3.033", "H -0.286 -3.293 1.254", "H -1.867 -1.371 0.898", "H -0.140 -1.258 2.730", "H 2.562 -1.485 -0.107", "H 2.828 1.908 -0.964", "H 0.712 1.703 -2.313", "H 0.602 2.409 0.099", "H 0.223 -2.602 -3.567", "H 2.561 -1.825 -2.989", "H 1.470 -3.713 -1.661", "H 1.675 1.028 2.460", "H -1.620 0.010 -1.557", "H -1.844 2.150 -1.067", "H -3.150 1.389 -0.780", "H -1.274 -0.472 -3.014", "H -0.017 -1.219 -1.764", "H -1.873 1.455 1.125", "H -2.151 0.742 2.470", "H 0.649 1.742 3.989", "H -0.201 1.740 2.667"]}, "notes_on_the_results": {"doubts": ["For the reactants' complex: a further imaginary mode of 109i cm⁻¹ remained, though it was pushed along that mode and relaxed again."]}, "run_times": ["search by a learned potential (OrbMol-v2) plus a model of solvation (29 atoms): 906 s on 32 vCPUs (AMD EPYC).", "convergence of saddles, with the descents to their ends, by B3LYP-D4 in C-PCM water, in PySCF, 8 runs (29 atoms): 983 to 2,519 s each on 16 vCPUs (AMD EPYC, Intel Xeon).", "relaxation of the lowest candidates by B3LYP-D4 in C-PCM water, in PySCF, 4 runs (29 atoms): 211 to 1,264 s each on 16 vCPUs (AMD EPYC, Intel Xeon).", "vibrations by B3LYP-D4 in C-PCM water, in PySCF, 6 runs (29 atoms): 822 to 972 s each on 32 vCPUs (AMD EPYC, Intel Xeon).", "def2-TZVPD single points in PySCF, in four functionals in SMD water, and in ωB97M-V also in C-PCM and a vacuum, 9 runs (29 atoms): 571 to 1,008 s each on 8 vCPUs (AMD EPYC, Intel Xeon).", "search by a learned potential (OrbMol-v2) plus a model of solvation, 3 runs (11 to 15 atoms): 23 to 392 s each on 16 vCPUs (AMD EPYC).", "relaxation of the lowest candidates by B3LYP-D4 in C-PCM water, in PySCF (14 atoms): 34 s on 8 vCPUs (Intel Xeon).", "vibrations by B3LYP-D4 in C-PCM water, in PySCF (14 atoms): 192 s on 16 vCPUs (AMD EPYC).", "relaxation of the lowest candidates by B3LYP-D4 in C-PCM water, in PySCF, 4 runs (2 to 15 atoms): 12 to 165 s each on 4 vCPUs (AMD EPYC, Intel Xeon).", "vibrations by B3LYP-D4 in C-PCM water, in PySCF, 4 runs (2 to 15 atoms): 7 to 311 s each on 4 vCPUs (AMD EPYC).", "search by a learned potential (OrbMol-v2) plus a model of solvation, 2 runs (2 to 5 atoms): 11 to 15 s each on 4 vCPUs (AMD EPYC).", "def2-TZVPD single points in PySCF, in four functionals in SMD water, and in ωB97M-V also in C-PCM and a vacuum, 5 runs (2 to 15 atoms): 11 to 184 s each on 4 vCPUs (AMD EPYC, Intel Xeon)."]}